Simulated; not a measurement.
{"formula": "Y6PTe3Se2", "space_group": "C2/m", "property": "optical response and colour of a metal", "method": {"name": "r²SCAN+rVV10", "program": "dft", "known_error": "In our tests on 21 metals, its reflectance near 633 nm missed the measured one by 4 percentage points in the median, but by 19 to 28 in copper, TiN and AuAl₂, and in an earlier test by 38 in VN."}, "notes": ["The spectrum is that of independent particles, without local fields or spin–orbit coupling. The free electrons' damping isn't calculated, but taken as 0.1 eV. The transitions between bands are smeared by 0.1 eV, and their lifetimes, which would smooth peaks and dips, are left out.", "A reflectance is a flat surface's at normal incidence, and the colour is that of its mirror reflection in daylight. They and ε are means over polarisations. The film is free-standing and has that mean ε, and the sunlight is AM1.5G. The sphere is far smaller than the wavelength, and a value for a range is a mean over photon energy. The dip is the lowest clear local minimum from 390 to 750 nm, and its place is only rough.", "The lowest plasmon is taken as the first energy at which ε₁ rises through zero with an ε₂ under 2, or under 5 if that zero is sharp. The strongest peak of energy loss can lie far higher. Over 8 eV ε₁ often grazes zero, so the plasmon can be many eV wide, and another zero could have counted. Its energy hasn't been tested against measurement."], "structure": {"cell": {"a": 7.204, "b": 12.487, "c": 7.372, "beta": 108.99}, "sites": [["Y", "4i", 0.2433, 0, 0.7841], ["Y", "8j", 0.2289, 0.1581, 0.2128], ["P", "2a", 0, 0, 0], ["Te", "2d", 0, 0.5, 0.5], ["Te", "4h", 0, 0.1714, 0.5], ["Se", "4g", 0, 0.3342, 0]], "relaxed_in": "r²SCAN+rVV10", "starting_structure": "a calculated one from the Alexandria database"}, "values": {"unscreened_plasma_energy_of_free_electrons_eV": 3.03, "least_unscreened_plasma_energy_over_polarisations_eV": 1.92, "polarisation_of_plasmon_and_onset": "in the direction in which the crystal conducts best", "lowest_plasmon_eV": 16.33, "interband_onset_eV": null, "reflectance_percent": {"450 nm": 19, "550 nm": 26, "633 nm": 40, "650 nm": 44}, "permittivity_at_633_nm": {"ε1": -1.4, "ε2": 6.9}, "dip_in_reflectance": {"wavelength_nm": 410, "reflectance_percent": 19}, "interband_ε2": {"0.5 eV": 33, "0.75 eV": 18, "1 eV": 18, "1.25 eV": 9.8, "1.5 eV": 14, "2 eV": 6.5, "3 eV": 3.5, "5 eV": 8.9}, "plasmonic_quality_−ε1/ε2_at_633_nm": 0.2, "colour_CIELAB": {"L*": 60, "a*": 9, "b*": 14, "C*": 17}, "sunlight_absorbed_by_an_opaque_piece_percent": 54, "daylight_through_a_10_nm_film_percent": 59, "width_of_hyperbolic_range_eV": 0.35, "absorption_of_a_small_sphere_in_water_um2_per_um3": {"400 to 700 nm": 23, "700 to 1350 nm": 11}, "mean_interband_ε2_from_800_to_2500_nm": 17}, "ground_state": {"method": "r²SCAN+rVV10", "program": "dft", "energy_above_hull_meV_per_atom": 9, "magnetic_order": "none"}, "notes_on_the_results": {"notes": ["The free electrons' plasma energy is 3.03 eV (3.5 at 4° from a, 3.4 along b and 1.9 nearly perpendicular to the ab plane). The plasmon is given for light polarised in the direction in which the crystal conducts best. That polarisation's ε₁ first rises through zero at 2.07 eV, but with an ε₂ of 3.5 that is too damped to count as a plasmon. With such a loss a zero counts only if its width is under a fifth of its energy, and this one's width is 0.77 eV. The lowest zero that is sharp, or has little loss, is the plasmon at 16.33 eV.", "Up to 8 eV, the mean ε₂ of the transitions between bands has local peaks of 14 at 1.6 eV and 8.9 at 4.9 eV. For light polarised in the direction in which the crystal conducts best, the ε₂ of the transitions between bands is already over 1 at 0.3 eV, the lowest energy that is looked at, so no onset is given. A clear window, in which it stays under 1 just above the plasmon, is looked for only where the plasmon lies under 5 eV.", "At 633 nm, by axis, ε is −2.2 + 12i at 4° from c, −1.2 + 4.0i along b and −0.89 + 5.1i nearly perpendicular to the bc plane. Depending on the polarisation, the reflectance runs from 35 to 50%, a contrast of 15 points.", "Between 0.5 and 5 eV, a small sphere of it in water absorbs with its most prominent peak at 1.88 eV, where its cross-section for each volume is 33 μm² per μm³ and ε is −2.0 + 4.1i for the polarisation that absorbs most. The sphere's plasmon needs ε₁ near −3.5 and a small ε₂.", "From 1.06 eV to 1.41 eV the crystal is hyperbolic: ε₁ is negative for one polarisation and positive for another, and in both larger in size than ε₂. The loss matters least at 1.20 eV, where ε is −15 + 11i along a and 22 + 8.5i perpendicular to the ab plane. Its lower end is set by the negative ε₁, and just beyond it ε is −21 + 22i along a. Its upper end is set by the positive ε₁, and just beyond it ε is 22 + 22i perpendicular to the ab plane."]}, "run_times": {"this_property": ["r²SCAN+rVV10 single point with independent-particle optics (12 atoms, 192 k-points, 194 bands, k·p interpolation between the k-points): 63 s on 16 vCPUs (AMD EPYC)."]}}